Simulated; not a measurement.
{"formula": "ZnTe", "space_group": "P4_2/mnm", "property": "effective masses", "method": {"name": "r²SCAN+rVV10 without spin–orbit coupling or phonons, as the bare bands' conductivity masses, averaged over each edge's carriers at 300 K", "program": "The DFT code and BoltzTraP2 26.3.1", "known_error": "In our tests against HSE06 with spin–orbit coupling, r²SCAN's mean masses were 8% off for the electrons of 12 semiconductors and 13% off for the holes of nine, which were mostly too light."}, "notes": ["A carrier's mass is the harmonic mean over directions.", "The distance to the next band is the least at one k-point, among the states within 0.1 eV of the edge.", "Spin–orbit coupling on its heavy atoms can change the masses markedly.", "Spin–orbit coupling splits a degenerate valence top, and can make the holes' density-of-states mass lighter.", "The remaining notes are on the crystal's structure and ground state.", "The gap in r²SCAN+rVV10 is typically 20 to 30% too narrow, by our tests.", "With spin–orbit coupling a gap in r²SCAN+rVV10 is usually too narrow, so it needn't be nearer the real one than the gap without."], "values": {"electron_mass_mₑ": 0.17, "electron_masses_by_direction_mₑ": {"in the ab plane": 0.19, "along c": 0.14}, "electron_density_of_states_mass_mₑ": 0.17, "effective_density_of_conduction_states_at_300_K_per_cm3": 1.7e+18, "conduction_bottom_at": "Γ", "distance_to_the_next_conduction_band_eV": 0.0, "hole_mass_mₑ": 0.79, "hole_masses_by_direction_mₑ": {"in the ab plane": 0.72, "along c": 0.99}, "hole_density_of_states_mass_mₑ": 1.5, "effective_density_of_valence_states_at_300_K_per_cm3": 4.6e+19, "valence_top_at": "Γ", "distance_to_the_next_valence_band_eV": 0.0}, "measured": ["Measured on ZnTe (phase not stated): electron mass 0.122 m_e (3.5 K, cyclotron resonance).", "Measured on ZnTe (F-43m): electron mass 0.13 m_e.", "Measured on ZnTe (phase not stated): electron mass 0.124 m_e (1.5 K, polaron mass).", "Measured on ZnTe (cubic (Td), F-43m): electron mass 0.12 m_e (single crystal).", "Measured on ZnTe (F-43m): electron mass 0.116 m_e (magneto-optical).", "Measured on ZnTe (zincblende, F-43m): hole mass 0.6 m_e.", "Measured on ZnTe (phase not stated): hole mass 0.6 m_e (directional geometric average mass).", "Measured on ZnTe (zinc blende, F-43m): hole mass 0.6 m_e (single value).", "Measured on ZnTe (F-43m): hole mass 0.68 m_e.", "Measured on ZnTe (phase not stated): hole mass 0.6 m_e (weighted average).", "Measured on ZnTe (F-43m): hole mass 0.65 m_e (298 K)."], "structure": {"cell": {"a": 7.39, "c": 4.333}, "sites": [["Zn", "4f", 0.1718, 0.1718, 0], ["Te", "4g", 0.1888, 0.8112, 0]], "relaxed_in": "r²SCAN+rVV10", "starting_structure": "a calculated one from the Alexandria database"}, "ground_state": {"method": "r²SCAN+rVV10", "program": "dft", "energy_above_hull_meV_per_atom": 67, "magnetic_order": "none"}, "notes_on_the_results": {"notes": ["Two bands meet at the valence top, to within 5 meV.", "The remaining notes are on the crystal's structure and ground state.", "The crystal lies 67 meV per atom above another structure of this formula, a measured one (COD 1540181) in space group F-43m."]}, "run_times": {"this_property": ["r²SCAN+rVV10 single point with band energies, 2 runs (8 atoms, 54 k-points): 7 s (bands at 1 k-point) and 11 s (bands at 36 k-points) on 4 vCPUs (AMD EPYC).", "r²SCAN+rVV10 single point with band energies, 5 runs (8 atoms, 54 k-points): from 6 s (bands at 179 k-points) to 15 s (bands at 320 k-points) on 16 vCPUs (AMD EPYC), summing to 45 s.", "BoltzTraP2, band interpolation and Boltzmann transport (8 atoms, 6 bands, 416 irreducible k-points): 10 s on 4 vCPUs (AMD EPYC).", "Together these used 14 vCPU-minutes."]}}